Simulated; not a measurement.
{"formula": "Fr2NpO2Br4", "space_group": "P2_1/c", "property": "band gap", "method": {"name": "HSE06, without phonons or spin–orbit coupling", "program": "dft", "known_error": "We have no test on such magnets, and in our tests on four magnetic dioxides of actinides HSE06 missed the measured gap by 0.3 eV on average."}, "notes": ["Spin–orbit coupling, which is left out, splits a partly filled f shell, and may change this gap markedly.", "Coordinates of k are in the reciprocal axes of the conventional cell.", "The remaining notes are on the crystal's structure and ground state.", "Nearly all the compounds of Fr from which the hull is built are copies of like elements' compounds, so a missing competing phase is likelier than usual.", "A partly filled 5f shell has several states in r²SCAN, and a calculation can end in one that is up to 0.1 eV per atom above the lowest, with another gap and another ranking of the magnetic orders.", "The ground state's moments on neptunium are the spins alone, without the orbital moments that spin–orbit coupling brings. The real moments on neptunium, and their order, may be quite different, or they may vanish.", "r²SCAN puts the filled 5f levels of neptunium too high and the empty ones too low, so the real gap may be much wider than r²SCAN's, as it was by 1.5 to 2 eV in our tests of three dioxides.", "r²SCAN+rVV10 can choose the wrong magnetic order, or give one to a crystal that really has none."], "caution": "The crystal's structure or ground state is in some doubt; see the notes after the results.", "values": {"band_gap_eV": 2.76, "gap_type": "indirect, but nearly direct", "valence_top_at": "zone-boundary point k = (0.5, 0, 0)", "conduction_bottom_at": "zone-boundary point k = (0, 0.5, 0.5)", "least_direct_gap_eV": 2.77, "least_direct_gap_at": "zone-boundary point k = (0.5, 0, 0)", "band_gap_with_spin_orbit_eV": null, "sizes_of_the_largest_moments_within_atomic_spheres_μB": {"Np": 0.83}}, "structure": {"cell": {"a": 6.491, "b": 9.702, "c": 9.958, "beta": 104.33}, "sites": [["Fr", "4e", 0.3271, 0.1153, 0.6627], ["Np", "2a", 0, 0, 0], ["O", "4e", 0.2061, 0.1006, 0.9645], ["Br", "4e", 0.1521, 0.0592, 0.2828], ["Br", "4e", 0.2558, 0.7362, 0.5256]], "relaxed_in": "r²SCAN+rVV10", "starting_structure": "a guess, made by putting other elements into another crystal's structure, with its cell estimated from like compounds, by learned potentials and a fit to DFT's volumes"}, "ground_state": {"method": "r²SCAN+rVV10", "program": "dft", "energy_above_hull_meV_per_atom": 0, "band_gap_eV": 1.38, "band_gap_with_spin_orbit_eV": 1.03, "magnetic_order": "antiferromagnetic", "kind_of_order_is_decided_in_this_method": false}, "notes_on_the_results": {"notes": ["HSE06 with spin–orbit coupling isn't set up here for magnets. The change that the coupling makes in r²SCAN+rVV10 would leave a gap of 2.41 eV, but what it does to this partly filled shell there needn't hold in HSE06.", "The remaining notes are on the crystal's structure and ground state.", "The magnetic order is undecided, since the lowest states are too close to rank with confidence."]}, "run_times": {"this_property": ["HSE06 single point with band energies, 2 runs (18 atoms, 6 k-points, bands at 6 k-points, spin-polarised): 9.6 to 12 min each on 32 vCPUs (Intel Xeon).", "PBEsol+U single point, 2 runs (18 atoms, 6 k-points, spin-polarised): 35 to 43 s each on 4 vCPUs (Intel Xeon).", "PBEsol+U search for the lowest filling of the orbitals (18 atoms, 6 k-points, spin-polarised, light settings): 1.8 min on 4 vCPUs (Intel Xeon).", "Together these used 12 vCPU-hours."]}}